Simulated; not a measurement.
{"material": "amorphous Ga₀.₆Ba₀.₄O₁.₃ on GaN", "family": "amorphous insulators on GaN and silicon carbide", "design": {"channel": "GaN", "host": "Ga", "guest": "Ba", "share": 0.4, "nitrogen": 0}, "what": "one periodic stack of amorphous Ga₀.₆Ba₀.₄O₁.₃ and GaN(0001), with two interfaces", "formula": "Ba20Ga150H18N120O74", "method": "Quenched from the melt with the learned potential PET-MAD, and partly relaxed in r²SCAN with the channel's inner planes held. The barriers use this stack's line-up, HSE06 edges for the channel, and dielectric-dependent PBE0 edges for the vibrating glass. The channel is two mirrored halves, whose backs are capped with hydrogen and face each other across a gap.", "check_against_measurements": {"summary": "Barriers for holes were compared with 18 photoemission values from three groups, mostly of simple oxides on GaN. A change of insulator within one group's values was 0.63 eV off, against 1.03 eV for predicting no change, but among the metal oxides alone it was hardly better than predicting no change. Barriers for electrons failed the same check (1.6 eV off, no better than no change), and oxynitrides, the interface's own dipole and the other properties are unchecked.", "properties": {"barrier for holes": {"bar": "missed, with an error in a change of 0.63 eV, where 0.5 was allowed and predicting no change gives 1.03", "least_change_taken_as_resolved": "0.65 eV"}}, "failed": {"barrier for electrons": "an error in a change of 1.63 eV, against a bar of 0.50 and 1.60 for predicting no change"}}, "known_limit": "Against 12 measured cases on GaN and SiC, ten of this method's conduction edges were within about 0.8 eV, as often high as low. MgO's was about 3 eV too low, and that of an oxide of Al and Ti 1.5 eV too high. So a change in the barrier for electrons between insulators was no better than predicting none.", "caveats": ["By our own rule, a cell is partly crystallised if its cations' strongest Bragg peak is over half a perfect crystal's. Glassy ones have 0.15 to 0.4 of it, and some lie between.", "The hybrid's gaps of these glasses can miss those of real films by about 2 eV either way. Silica's is 9.9 eV against a measured 8.9 (Afanas'ev and Stesmans, 2000), and MgO's barriers on GaN are 2.3 eV for holes and 0.1 for electrons, against a measured 1.2 and 2.8 (Supardan and colleagues, 2019)."], "against_photoemission": "This very pair wasn't compared. In the check's Ga₂O₃ on GaN, the insulator's conduction edge over the channel's valence edge is 0.38 eV below one group's measured value, and the barrier for holes is within 0.1 eV of one group's measured value. This design may miss by another amount.", "quench_ps": 13.8, "partly_crystallised": false, "strongest_bragg_peak_of_the_cations": 0.179, "barriers_ev": {"electrons": 1.578, "holes": 0.448}, "r2scan_gap_at_one_k_point_ev": 1.191, "largest_force_left_ev_angstrom": 0.375, "structure_from_learned_potential": {"lattice_angstrom": [[9.567, 5.524, 0.0], [-9.567, 5.524, 0.0], [0.0, 0.0, 50.321]], "sites_fractional": [["Ga", 0.0027, 0.5016, 0.5555], ["Ga", 0.1647, 0.8288, 0.556], ["Ga", 0.0004, 0.0012, 0.5557], ["Ga", 0.1671, 0.3359, 0.5583], ["Ga", 0.3396, 0.6668, 0.5566], ["Ga", 0.3335, 0.1649, 0.5546], ["Ga", 0.4999, 0.4985, 0.5606], ["Ga", 0.6683, 0.8354, 0.5574], ["Ga", 0.4997, 0.0024, 0.5569], ["Ga", 0.666, 0.3352, 0.557], ["Ga", 0.8336, 0.664, 0.5588], ["Ga", 0.8339, 0.171, 0.5594], ["N", 0.1705, 0.6661, 0.544], ["N", 0.3307, 0.9966, 0.5437], ["N", 0.1668, 0.1685, 0.5444], ["N", 0.3362, 0.4981, 0.5453], ["N", 0.5031, 0.8366, 0.5448], ["N", 0.5, 0.3341, 0.545], ["N", 0.666, 0.665, 0.5459], ["N", 0.8345, 0.005, 0.5451], ["N", 0.6674, 0.169, 0.5451], ["N", 0.8346, 0.5011, 0.5445], ["N", 0.9991, 0.8321, 0.5448], ["N", 0.0008, 0.3336, 0.5449], ["Ga", 0.1674, 0.6665, 0.5054], ["Ga", 0.3332, 0.9992, 0.5053], ["Ga", 0.1664, 0.1673, 0.5056], ["Ga", 0.3341, 0.4992, 0.5064], ["Ga", 0.5006, 0.8338, 0.5059], ["Ga", 0.5007, 0.3346, 0.506], ["Ga", 0.6662, 0.6658, 0.5068], ["Ga", 0.8331, 0.0011, 0.5061], ["Ga", 0.6673, 0.1672, 0.5062], ["Ga", 0.8334, 0.5006, 0.5058], ["Ga", 0.9994, 0.8327, 0.5059], ["Ga", 0.0, 0.3326, 0.5061], ["N", 0.0, 0.5, 0.4932], ["N", 0.1667, 0.8333, 0.4932], ["N", 0.0, 0.0, 0.4932], ["N", 0.1667, 0.3333, 0.4932], ["N", 0.3333, 0.6667, 0.4932], ["N", 0.3333, 0.1667, 0.4932], ["N", 0.5, 0.5, 0.4932], ["N", 0.6667, 0.8333, 0.4932], ["N", 0.5, 0.0, 0.4932], ["N", 0.6667, 0.3333, 0.4932], ["N", 0.8333, 0.6667, 0.4932], ["N", 0.8333, 0.1667, 0.4932], ["Ga", 0.0, 0.5, 0.4543], ["Ga", 0.1667, 0.8333, 0.4543], ["Ga", 0.0, 0.0, 0.4543], ["Ga", 0.1667, 0.3333, 0.4543], ["Ga", 0.3333, 0.6667, 0.4543], ["Ga", 0.3333, 0.1667, 0.4543], ["Ga", 0.5, 0.5, 0.4543], ["Ga", 0.6667, 0.8333, 0.4543], ["Ga", 0.5, 0.0, 0.4543], ["Ga", 0.6667, 0.3333, 0.4543], ["Ga", 0.8333, 0.6667, 0.4543], ["Ga", 0.8333, 0.1667, 0.4543], ["N", 0.1667, 0.6667, 0.4416], ["N", 0.3333, 1.0, 0.4416], ["N", 0.1667, 0.1667, 0.4416], ["N", 0.3333, 0.5, 0.4416], ["N", 0.5, 0.8333, 0.4416], ["N", 0.5, 0.3333, 0.4416], ["N", 0.6667, 0.6667, 0.4416], ["N", 0.8333, 1.0, 0.4416], ["N", 0.6667, 0.1667, 0.4416], ["N", 0.8333, 0.5, 0.4416], ["N", 0.0, 0.8333, 0.4416], ["N", 1.0, 0.3333, 0.4416], ["Ga", 0.1667, 0.6667, 0.4027], ["Ga", 0.3333, 1.0, 0.4027], ["Ga", 0.1667, 0.1667, 0.4027], ["Ga", 0.3333, 0.5, 0.4027], ["Ga", 0.5, 0.8333, 0.4027], ["Ga", 0.5, 0.3333, 0.4027], ["Ga", 0.6667, 0.6667, 0.4027], ["Ga", 0.8333, 1.0, 0.4027], ["Ga", 0.6667, 0.1667, 0.4027], ["Ga", 0.8333, 0.5, 0.4027], ["Ga", 0.0, 0.8333, 0.4027], ["Ga", 1.0, 0.3333, 0.4027], ["N", 0.0, 0.5, 0.39], ["N", 0.1667, 0.8333, 0.39], ["N", 0.0, 0.0, 0.39], ["N", 0.1667, 0.3333, 0.39], ["N", 0.3333, 0.6667, 0.39], ["N", 0.3333, 0.1667, 0.39], ["N", 0.5, 0.5, 0.39], ["N", 0.6667, 0.8333, 0.39], ["N", 0.5, 0.0, 0.39], ["N", 0.6667, 0.3333, 0.39], ["N", 0.8333, 0.6667, 0.39], ["N", 0.8333, 0.1667, 0.39], ["Ga", 0.0, 0.5, 0.3511], ["Ga", 0.1667, 0.8333, 0.3511], ["Ga", 0.0, 0.0, 0.3511], ["Ga", 0.1667, 0.3333, 0.3511], ["Ga", 0.3333, 0.6667, 0.3511], ["Ga", 0.3333, 0.1667, 0.3511], ["Ga", 0.5, 0.5, 0.3511], ["Ga", 0.6667, 0.8333, 0.3511], ["Ga", 0.5, 0.0, 0.3511], ["Ga", 0.6667, 0.3333, 0.3511], ["Ga", 0.8333, 0.6667, 0.3511], ["Ga", 0.8333, 0.1667, 0.3511], ["N", 0.1667, 0.6667, 0.3384], ["N", 0.3333, 1.0, 0.3384], ["N", 0.1667, 0.1667, 0.3384], ["N", 0.3333, 0.5, 0.3384], ["N", 0.5, 0.8333, 0.3384], ["N", 0.5, 0.3333, 0.3384], ["N", 0.6667, 0.6667, 0.3384], ["N", 0.8333, 1.0, 0.3384], ["N", 0.6667, 0.1667, 0.3384], ["N", 0.8333, 0.5, 0.3384], ["N", 0.0, 0.8333, 0.3384], ["N", 1.0, 0.3333, 0.3384], ["H", 0.3333, 1.0, 0.3181], ["H", 0.1667, 0.1667, 0.3181], ["H", 0.3333, 0.5, 0.3181], ["H", 0.5, 0.8333, 0.3181], ["H", 0.6667, 0.6667, 0.3181], ["H", 0.6667, 0.1667, 0.3181], ["H", 0.8333, 0.5, 0.3181], ["H", 0.0, 0.8333, 0.3181], ["H", 1.0, 0.3333, 0.3181], ["Ga", 0.0002, 0.5044, 0.9988], ["Ga", 0.1703, 0.8366, 0.9989], ["Ga", 0.9998, 0.9992, 0.0075], ["Ga", 0.1671, 0.3347, 0.9994], ["Ga", 0.3324, 0.6677, 0.9987], ["Ga", 0.3359, 0.1681, 0.002], ["Ga", 0.5015, 0.5041, 0.0024], ["Ga", 0.6665, 0.8337, 0.002], ["Ga", 0.5046, 0.0005, 0.0012], ["Ga", 0.6669, 0.3342, 0.9976], ["Ga", 0.8296, 0.6659, 0.0004], ["Ga", 0.8352, 0.1706, 0.0003], ["N", 0.1682, 0.6696, 0.0122], ["N", 0.3359, 0.0007, 0.0126], ["N", 0.1672, 0.1674, 0.0133], ["N", 0.3317, 0.501, 0.0129], ["N", 0.499, 0.8325, 0.0134], ["N", 0.5024, 0.3366, 0.0131], ["N", 0.6673, 0.6692, 0.0139], ["N", 0.8336, 0.0014, 0.0136], ["N", 0.6689, 0.1702, 0.013], ["N", 0.831, 0.4987, 0.0123], ["N", 0.0012, 0.8327, 0.0133], ["N", 0.0024, 0.3373, 0.0119], ["Ga", 0.1671, 0.6667, 0.051], ["Ga", 0.3334, 0.9992, 0.0516], ["Ga", 0.1685, 0.1689, 0.0526], ["Ga", 0.3329, 0.5007, 0.0516], ["Ga", 0.4988, 0.8327, 0.0519], ["Ga", 0.5018, 0.3342, 0.0517], ["Ga", 0.6671, 0.6669, 0.0523], ["Ga", 0.8317, 0.0004, 0.0528], ["Ga", 0.6669, 0.168, 0.0515], ["Ga", 0.8327, 0.4987, 0.0511], ["Ga", 0.0004, 0.8311, 0.0524], ["Ga", 0.0006, 0.3346, 0.0511], ["N", 0.0, 0.5, 0.0643], ["N", 0.1667, 0.8333, 0.0643], ["N", 0.0, 0.0, 0.0643], ["N", 0.1667, 0.3333, 0.0643], ["N", 0.3333, 0.6667, 0.0643], ["N", 0.3333, 0.1667, 0.0643], ["N", 0.5, 0.5, 0.0643], ["N", 0.6667, 0.8333, 0.0643], ["N", 0.5, 0.0, 0.0643], ["N", 0.6667, 0.3333, 0.0643], ["N", 0.8333, 0.6667, 0.0643], ["N", 0.8333, 0.1667, 0.0643], ["Ga", 0.0, 0.5, 0.1032], ["Ga", 0.1667, 0.8333, 0.1032], ["Ga", 0.0, 0.0, 0.1032], ["Ga", 0.1667, 0.3333, 0.1032], ["Ga", 0.3333, 0.6667, 0.1032], ["Ga", 0.3333, 0.1667, 0.1032], ["Ga", 0.5, 0.5, 0.1032], ["Ga", 0.6667, 0.8333, 0.1032], ["Ga", 0.5, 0.0, 0.1032], ["Ga", 0.6667, 0.3333, 0.1032], ["Ga", 0.8333, 0.6667, 0.1032], ["Ga", 0.8333, 0.1667, 0.1032], ["N", 0.1667, 0.6667, 0.1159], ["N", 0.3333, 1.0, 0.1159], ["N", 0.1667, 0.1667, 0.1159], ["N", 0.3333, 0.5, 0.1159], ["N", 0.5, 0.8333, 0.1159], ["N", 0.5, 0.3333, 0.1159], ["N", 0.6667, 0.6667, 0.1159], ["N", 0.8333, 1.0, 0.1159], ["N", 0.6667, 0.1667, 0.1159], ["N", 0.8333, 0.5, 0.1159], ["N", 0.0, 0.8333, 0.1159], ["N", 1.0, 0.3333, 0.1159], ["Ga", 0.1667, 0.6667, 0.1548], ["Ga", 0.3333, 1.0, 0.1548], ["Ga", 0.1667, 0.1667, 0.1548], ["Ga", 0.3333, 0.5, 0.1548], ["Ga", 0.5, 0.8333, 0.1548], ["Ga", 0.5, 0.3333, 0.1548], ["Ga", 0.6667, 0.6667, 0.1548], ["Ga", 0.8333, 1.0, 0.1548], ["Ga", 0.6667, 0.1667, 0.1548], ["Ga", 0.8333, 0.5, 0.1548], ["Ga", 0.0, 0.8333, 0.1548], ["Ga", 1.0, 0.3333, 0.1548], ["N", 0.0, 0.5, 0.1676], ["N", 0.1667, 0.8333, 0.1676], ["N", 0.0, 0.0, 0.1676], ["N", 0.1667, 0.3333, 0.1676], ["N", 0.3333, 0.6667, 0.1676], ["N", 0.3333, 0.1667, 0.1676], ["N", 0.5, 0.5, 0.1676], ["N", 0.6667, 0.8333, 0.1676], ["N", 0.5, 0.0, 0.1676], ["N", 0.6667, 0.3333, 0.1676], ["N", 0.8333, 0.6667, 0.1676], ["N", 0.8333, 0.1667, 0.1676], ["Ga", 0.0, 0.5, 0.2064], ["Ga", 0.1667, 0.8333, 0.2064], ["Ga", 0.0, 0.0, 0.2064], ["Ga", 0.1667, 0.3333, 0.2064], ["Ga", 0.3333, 0.6667, 0.2064], ["Ga", 0.3333, 0.1667, 0.2064], ["Ga", 0.5, 0.5, 0.2064], ["Ga", 0.6667, 0.8333, 0.2064], ["Ga", 0.5, 0.0, 0.2064], ["Ga", 0.6667, 0.3333, 0.2064], ["Ga", 0.8333, 0.6667, 0.2064], ["Ga", 0.8333, 0.1667, 0.2064], ["N", 0.1667, 0.6667, 0.2192], ["N", 0.3333, 1.0, 0.2192], ["N", 0.1667, 0.1667, 0.2192], ["N", 0.3333, 0.5, 0.2192], ["N", 0.5, 0.8333, 0.2192], ["N", 0.5, 0.3333, 0.2192], ["N", 0.6667, 0.6667, 0.2192], ["N", 0.8333, 1.0, 0.2192], ["N", 0.6667, 0.1667, 0.2192], ["N", 0.8333, 0.5, 0.2192], ["N", 0.0, 0.8333, 0.2192], ["N", 1.0, 0.3333, 0.2192], ["H", 0.3333, 1.0, 0.2394], ["H", 0.1667, 0.1667, 0.2394], ["H", 0.3333, 0.5, 0.2394], ["H", 0.5, 0.8333, 0.2394], ["H", 0.6667, 0.6667, 0.2394], ["H", 0.6667, 0.1667, 0.2394], ["H", 0.8333, 0.5, 0.2394], ["H", 0.0, 0.8333, 0.2394], ["H", 1.0, 0.3333, 0.2394], ["Ba", 0.3539, 0.4256, 0.8739], ["Ba", 0.191, 0.1715, 0.7897], ["O", 0.9666, 0.2979, 0.6772], ["O", 0.0866, 0.9854, 0.7159], ["O", 0.6433, 0.3161, 0.9609], ["O", 0.6939, 0.3254, 0.6914], ["O", 0.0319, 0.2666, 0.7635], ["Ga", 0.8958, 0.8741, 0.7093], ["O", 0.3482, 0.6733, 0.9621], ["O", 0.482, 0.0141, 0.5929], ["Ga", 0.9525, 0.7519, 0.8841], ["Ga", 0.3486, 0.3469, 0.9516], ["O", 0.1094, 0.4713, 0.8404], ["O", 0.1516, 0.5502, 0.8963], ["O", 0.3244, 0.3747, 0.7467], ["O", 0.3772, 0.2142, 0.687], ["O", 0.0681, 0.0262, 0.8309], ["O", 0.1803, 0.3179, 0.9634], ["O", 0.6882, 0.3692, 0.5938], ["Ga", 0.6706, 0.8381, 0.8951], ["O", 0.5026, 0.2803, 0.6415], ["Ba", 0.522, 0.874, 0.6266], ["O", 0.7012, 0.9971, 0.9148], ["O", 0.5275, 0.6714, 0.7399], ["O", 0.1316, 0.9342, 0.7774], ["O", 0.612, 0.48, 0.873], ["Ga", 0.2451, 0.5883, 0.8165], ["O", 0.3094, 0.1372, 0.5917], ["O", 0.4893, 0.0102, 0.8224], ["Ga", 0.7114, 0.7164, 0.6634], ["Ba", 0.0012, 0.3465, 0.9288], ["O", 0.8609, 0.7916, 0.7432], ["O", 0.0093, 0.513, 0.593], ["O", 0.8283, 0.9914, 0.7029], ["O", 0.1328, 0.895, 0.8768], ["O", 0.9999, 0.5262, 0.9627], ["Ba", 0.2854, 0.7768, 0.9179], ["O", 0.3857, 0.8883, 0.7623], ["O", 0.6569, 0.8359, 0.9651], ["O", 0.7419, 0.5888, 0.8153], ["Ga", 0.6835, 0.0043, 0.95], ["O", 0.2804, 0.972, 0.6415], ["O", 0.3398, 0.6607, 0.5931], ["O", 0.1757, 0.813, 0.5936], ["O", 0.8396, 0.4099, 0.6414], ["Ga", 0.9891, 0.6812, 0.952], ["O", 0.6896, 0.8527, 0.5937], ["Ga", 0.5605, 0.3705, 0.6775], ["Ba", 0.3203, 0.7052, 0.7025], ["O", 0.2123, 0.6574, 0.6418], ["O", 0.5904, 0.7809, 0.67], ["O", 0.0027, 0.0021, 0.5937], ["Ga", 0.5938, 0.4252, 0.6176], ["O", 0.534, 0.6844, 0.914], ["Ga", 0.2025, 0.4276, 0.7627], ["Ga", 0.5686, 0.8912, 0.8295], ["O", 0.8361, 0.1515, 0.9645], ["Ga", 0.8354, 0.8339, 0.6051], ["Ba", 0.99, 0.6992, 0.6444], ["Ba", 0.9049, 0.0853, 0.8571], ["O", 0.3889, 0.343, 0.9181], ["O", 0.8444, 0.6807, 0.5955], ["Ba", 0.8252, 0.5442, 0.7253], ["O", 0.8473, 0.8514, 0.641], ["O", 0.7339, 0.9896, 0.8115], ["O", 0.1581, 0.6675, 0.7979], ["Ba", 0.3232, 0.4798, 0.6394], ["Ga", 0.8422, 0.3623, 0.6074], ["O", 0.5777, 0.4641, 0.7098], ["Ga", 0.0597, 0.8729, 0.7456], ["Ga", 0.4894, 0.1871, 0.8267], ["O", 0.9156, 0.5929, 0.8628], ["O", 0.8322, 0.8268, 0.889], ["Ga", 0.4446, 0.5074, 0.7209], ["O", 0.8313, 0.6746, 0.9646], ["O", 0.19, 0.1855, 0.6411], ["Ga", 0.2141, 0.7251, 0.7638], ["Ba", 0.9237, 0.1282, 0.638], ["O", 0.54, 0.9528, 0.7097], ["Ga", 0.7228, 0.4929, 0.8456], ["Ba", 0.0057, 0.7724, 0.8156], ["Ga", 0.3177, 0.9869, 0.6062], ["O", 0.833, 0.2015, 0.5957], ["O", 0.438, 0.7078, 0.8226], ["Ba", 0.4699, 0.1269, 0.7253], ["O", 0.1605, 0.3152, 0.5949], ["O", 0.4989, 0.5167, 0.965], ["Ba", 0.6751, 0.9248, 0.7513], ["O", 0.3315, 0.4883, 0.6921], ["O", 0.8827, 0.3076, 0.8811], ["Ga", 0.4757, 0.0356, 0.7849], ["O", 0.6164, 0.9048, 0.866], ["O", 0.9828, 0.6945, 0.9164], ["O", 0.6946, 0.0877, 0.6593], ["O", 0.6728, 0.3069, 0.8357], ["Ga", 0.7995, 0.2828, 0.6695], ["O", 0.4298, 0.1758, 0.7924], ["O", 0.2731, 0.4596, 0.7974], ["Ga", 0.0179, 0.4844, 0.8699], ["Ba", 0.114, 0.2396, 0.7084], ["Ga", 0.1704, 0.1634, 0.6047], ["Ba", 0.173, 0.0471, 0.9219], ["Ga", 0.1829, 0.6502, 0.6064], ["O", 0.1395, 0.1673, 0.8822], ["Ba", 0.8432, 0.2588, 0.7964], ["O", 0.8451, 0.7232, 0.687], ["O", 0.2162, 0.5788, 0.7462], ["Ga", 0.6661, 0.9607, 0.6862], ["Ga", 0.1846, 0.0645, 0.8589], ["Ga", 0.3246, 0.1446, 0.6539], ["Ga", 0.5053, 0.6777, 0.9497], ["Ba", 0.543, 0.5859, 0.7881], ["O", 0.6396, 0.1401, 0.7662], ["O", 0.5245, 0.0105, 0.9642], ["O", 0.3475, 0.1809, 0.9652], ["O", 0.6311, 0.535, 0.6506], ["Ba", 0.6727, 0.5182, 0.9212], ["O", 0.4248, 0.0736, 0.9178], ["O", 0.3742, 0.1767, 0.8533], ["O", 0.4946, 0.4812, 0.5972], ["Ba", 0.6137, 0.1474, 0.8806], ["O", 0.095, 0.7301, 0.7379], ["O", 0.1545, 0.8392, 0.9626], ["Ga", 0.4928, 0.1525, 0.9492]]}, "structure_after_r2scan": {"lattice_angstrom": [[9.567, 5.524, 0.0], [-9.567, 5.524, 0.0], [0.0, 0.0, 50.321]], "sites_fractional": [["Ga", 0.0026, 0.5016, 0.5556], ["Ga", 0.1651, 0.8296, 0.5562], ["Ga", 0.0012, 0.0021, 0.5563], ["Ga", 0.1675, 0.3359, 0.5587], ["Ga", 0.3398, 0.6673, 0.5567], ["Ga", 0.3336, 0.1653, 0.5548], ["Ga", 0.5003, 0.4993, 0.5612], ["Ga", 0.6686, 0.8359, 0.5579], ["Ga", 0.5002, 0.0023, 0.5573], ["Ga", 0.666, 0.3361, 0.5575], ["Ga", 0.8338, 0.6647, 0.5588], ["Ga", 0.8344, 0.1715, 0.5596], ["N", 0.1704, 0.6666, 0.544], ["N", 0.3315, 0.9972, 0.5438], ["N", 0.1672, 0.1687, 0.5444], ["N", 0.3365, 0.4984, 0.5454], ["N", 0.5039, 0.837, 0.5448], ["N", 0.5002, 0.3347, 0.5452], ["N", 0.6661, 0.6656, 0.546], ["N", 0.8352, 0.0055, 0.5453], ["N", 0.6675, 0.1697, 0.5453], ["N", 0.8347, 0.5013, 0.5446], ["N", 0.9997, 0.8331, 0.5449], ["N", 0.0016, 0.334, 0.5449], ["Ga", 0.1675, 0.6666, 0.5056], ["Ga", 0.3333, 0.9993, 0.5055], ["Ga", 0.1663, 0.1674, 0.5058], ["Ga", 0.3342, 0.4991, 0.5066], ["Ga", 0.5009, 0.834, 0.5061], ["Ga", 0.5008, 0.3349, 0.5063], ["Ga", 0.666, 0.6659, 0.507], ["Ga", 0.8332, 0.0012, 0.5064], ["Ga", 0.6673, 0.1673, 0.5065], ["Ga", 0.8334, 0.5006, 0.506], ["Ga", 0.9995, 0.8329, 0.506], ["Ga", 0.0002, 0.3327, 0.5063], ["N", 0.0, 0.5, 0.4932], ["N", 0.1667, 0.8333, 0.4932], ["N", 0.0, 0.0, 0.4932], ["N", 0.1667, 0.3333, 0.4932], ["N", 0.3333, 0.6667, 0.4932], ["N", 0.3333, 0.1667, 0.4932], ["N", 0.5, 0.5, 0.4932], ["N", 0.6667, 0.8333, 0.4932], ["N", 0.5, 0.0, 0.4932], ["N", 0.6667, 0.3333, 0.4932], ["N", 0.8333, 0.6667, 0.4932], ["N", 0.8333, 0.1667, 0.4932], ["Ga", 0.0, 0.5, 0.4543], ["Ga", 0.1667, 0.8333, 0.4543], ["Ga", 0.0, 0.0, 0.4543], ["Ga", 0.1667, 0.3333, 0.4543], ["Ga", 0.3333, 0.6667, 0.4543], ["Ga", 0.3333, 0.1667, 0.4543], ["Ga", 0.5, 0.5, 0.4543], ["Ga", 0.6667, 0.8333, 0.4543], ["Ga", 0.5, 0.0, 0.4543], ["Ga", 0.6667, 0.3333, 0.4543], ["Ga", 0.8333, 0.6667, 0.4543], ["Ga", 0.8333, 0.1667, 0.4543], ["N", 0.1667, 0.6667, 0.4416], ["N", 0.3333, 1.0, 0.4416], ["N", 0.1667, 0.1667, 0.4416], ["N", 0.3333, 0.5, 0.4416], ["N", 0.5, 0.8333, 0.4416], ["N", 0.5, 0.3333, 0.4416], ["N", 0.6667, 0.6667, 0.4416], ["N", 0.8333, 1.0, 0.4416], ["N", 0.6667, 0.1667, 0.4416], ["N", 0.8333, 0.5, 0.4416], ["N", 0.0, 0.8333, 0.4416], ["N", 1.0, 0.3333, 0.4416], ["Ga", 0.1667, 0.6667, 0.4027], ["Ga", 0.3333, 1.0, 0.4027], ["Ga", 0.1667, 0.1667, 0.4027], ["Ga", 0.3333, 0.5, 0.4027], ["Ga", 0.5, 0.8333, 0.4027], ["Ga", 0.5, 0.3333, 0.4027], ["Ga", 0.6667, 0.6667, 0.4027], ["Ga", 0.8333, 1.0, 0.4027], ["Ga", 0.6667, 0.1667, 0.4027], ["Ga", 0.8333, 0.5, 0.4027], ["Ga", 0.0, 0.8333, 0.4027], ["Ga", 1.0, 0.3333, 0.4027], ["N", 0.0, 0.5, 0.39], ["N", 0.1667, 0.8333, 0.39], ["N", 0.0, 0.0, 0.39], ["N", 0.1667, 0.3333, 0.39], ["N", 0.3333, 0.6667, 0.39], ["N", 0.3333, 0.1667, 0.39], ["N", 0.5, 0.5, 0.39], ["N", 0.6667, 0.8333, 0.39], ["N", 0.5, 0.0, 0.39], ["N", 0.6667, 0.3333, 0.39], ["N", 0.8333, 0.6667, 0.39], ["N", 0.8333, 0.1667, 0.39], ["Ga", 0.0, 0.5, 0.3511], ["Ga", 0.1667, 0.8333, 0.3511], ["Ga", 0.0, 0.0, 0.3511], ["Ga", 0.1667, 0.3333, 0.3511], ["Ga", 0.3333, 0.6667, 0.3511], ["Ga", 0.3333, 0.1667, 0.3511], ["Ga", 0.5, 0.5, 0.3511], ["Ga", 0.6667, 0.8333, 0.3511], ["Ga", 0.5, 0.0, 0.3511], ["Ga", 0.6667, 0.3333, 0.3511], ["Ga", 0.8333, 0.6667, 0.3511], ["Ga", 0.8333, 0.1667, 0.3511], ["N", 0.1667, 0.6667, 0.3384], ["N", 0.3333, 1.0, 0.3384], ["N", 0.1667, 0.1667, 0.3384], ["N", 0.3333, 0.5, 0.3384], ["N", 0.5, 0.8333, 0.3384], ["N", 0.5, 0.3333, 0.3384], ["N", 0.6667, 0.6667, 0.3384], ["N", 0.8333, 1.0, 0.3384], ["N", 0.6667, 0.1667, 0.3384], ["N", 0.8333, 0.5, 0.3384], ["N", 0.0, 0.8333, 0.3384], ["N", 1.0, 0.3333, 0.3384], ["H", 0.3333, 1.0, 0.3181], ["H", 0.1667, 0.1667, 0.3181], ["H", 0.3333, 0.5, 0.3181], ["H", 0.5, 0.8333, 0.3181], ["H", 0.6667, 0.6667, 0.3181], ["H", 0.6667, 0.1667, 0.3181], ["H", 0.8333, 0.5, 0.3181], ["H", 0.0, 0.8333, 0.3181], ["H", 1.0, 0.3333, 0.3181], ["Ga", 0.999, 0.5032, 0.9977], ["Ga", 0.1688, 0.835, 0.9985], ["Ga", 0.9988, 0.9978, 0.0071], ["Ga", 0.1661, 0.3336, 0.9993], ["Ga", 0.3309, 0.6661, 0.9985], ["Ga", 0.3337, 0.1659, 0.0013], ["Ga", 0.4998, 0.5011, 0.0015], ["Ga", 0.6651, 0.8317, 0.0018], ["Ga", 0.5031, 0.9986, 0.0009], ["Ga", 0.6644, 0.3313, 0.9967], ["Ga", 0.8279, 0.6636, 0.9991], ["Ga", 0.8342, 0.169, 0.9999], ["N", 0.1666, 0.6678, 0.012], ["N", 0.3349, 0.9994, 0.0124], ["N", 0.1664, 0.1661, 0.0133], ["N", 0.3314, 0.4999, 0.0128], ["N", 0.4979, 0.831, 0.0133], ["N", 0.5007, 0.3343, 0.0127], ["N", 0.6661, 0.6666, 0.0133], ["N", 0.8322, 0.9997, 0.0135], ["N", 0.6677, 0.1687, 0.0127], ["N", 0.8293, 0.4967, 0.0116], ["N", 0.9988, 0.8304, 0.0129], ["N", 0.0011, 0.3365, 0.0116], ["Ga", 0.1667, 0.6663, 0.0507], ["Ga", 0.3334, 0.9992, 0.0514], ["Ga", 0.1684, 0.1688, 0.0524], ["Ga", 0.333, 0.5007, 0.0513], ["Ga", 0.4985, 0.8325, 0.0517], ["Ga", 0.5017, 0.334, 0.0513], ["Ga", 0.667, 0.6664, 0.0519], ["Ga", 0.8316, 0.0003, 0.0526], ["Ga", 0.6667, 0.168, 0.0512], ["Ga", 0.8324, 0.4984, 0.0505], ["Ga", 0.9999, 0.8306, 0.052], ["Ga", 0.0004, 0.3349, 0.0508], ["N", 0.0, 0.5, 0.0643], ["N", 0.1667, 0.8333, 0.0643], ["N", 0.0, 0.0, 0.0643], ["N", 0.1667, 0.3333, 0.0643], ["N", 0.3333, 0.6667, 0.0643], ["N", 0.3333, 0.1667, 0.0643], ["N", 0.5, 0.5, 0.0643], ["N", 0.6667, 0.8333, 0.0643], ["N", 0.5, 0.0, 0.0643], ["N", 0.6667, 0.3333, 0.0643], ["N", 0.8333, 0.6667, 0.0643], ["N", 0.8333, 0.1667, 0.0643], ["Ga", 0.0, 0.5, 0.1032], ["Ga", 0.1667, 0.8333, 0.1032], ["Ga", 0.0, 0.0, 0.1032], ["Ga", 0.1667, 0.3333, 0.1032], ["Ga", 0.3333, 0.6667, 0.1032], ["Ga", 0.3333, 0.1667, 0.1032], ["Ga", 0.5, 0.5, 0.1032], ["Ga", 0.6667, 0.8333, 0.1032], ["Ga", 0.5, 0.0, 0.1032], ["Ga", 0.6667, 0.3333, 0.1032], ["Ga", 0.8333, 0.6667, 0.1032], ["Ga", 0.8333, 0.1667, 0.1032], ["N", 0.1667, 0.6667, 0.1159], ["N", 0.3333, 1.0, 0.1159], ["N", 0.1667, 0.1667, 0.1159], ["N", 0.3333, 0.5, 0.1159], ["N", 0.5, 0.8333, 0.1159], ["N", 0.5, 0.3333, 0.1159], ["N", 0.6667, 0.6667, 0.1159], ["N", 0.8333, 1.0, 0.1159], ["N", 0.6667, 0.1667, 0.1159], ["N", 0.8333, 0.5, 0.1159], ["N", 0.0, 0.8333, 0.1159], ["N", 1.0, 0.3333, 0.1159], ["Ga", 0.1667, 0.6667, 0.1548], ["Ga", 0.3333, 1.0, 0.1548], ["Ga", 0.1667, 0.1667, 0.1548], ["Ga", 0.3333, 0.5, 0.1548], ["Ga", 0.5, 0.8333, 0.1548], ["Ga", 0.5, 0.3333, 0.1548], ["Ga", 0.6667, 0.6667, 0.1548], ["Ga", 0.8333, 1.0, 0.1548], ["Ga", 0.6667, 0.1667, 0.1548], ["Ga", 0.8333, 0.5, 0.1548], ["Ga", 0.0, 0.8333, 0.1548], ["Ga", 1.0, 0.3333, 0.1548], ["N", 0.0, 0.5, 0.1676], ["N", 0.1667, 0.8333, 0.1676], ["N", 0.0, 0.0, 0.1676], ["N", 0.1667, 0.3333, 0.1676], ["N", 0.3333, 0.6667, 0.1676], ["N", 0.3333, 0.1667, 0.1676], ["N", 0.5, 0.5, 0.1676], ["N", 0.6667, 0.8333, 0.1676], ["N", 0.5, 0.0, 0.1676], ["N", 0.6667, 0.3333, 0.1676], ["N", 0.8333, 0.6667, 0.1676], ["N", 0.8333, 0.1667, 0.1676], ["Ga", 0.0, 0.5, 0.2064], ["Ga", 0.1667, 0.8333, 0.2064], ["Ga", 0.0, 0.0, 0.2064], ["Ga", 0.1667, 0.3333, 0.2064], ["Ga", 0.3333, 0.6667, 0.2064], ["Ga", 0.3333, 0.1667, 0.2064], ["Ga", 0.5, 0.5, 0.2064], ["Ga", 0.6667, 0.8333, 0.2064], ["Ga", 0.5, 0.0, 0.2064], ["Ga", 0.6667, 0.3333, 0.2064], ["Ga", 0.8333, 0.6667, 0.2064], ["Ga", 0.8333, 0.1667, 0.2064], ["N", 0.1667, 0.6667, 0.2192], ["N", 0.3333, 1.0, 0.2192], ["N", 0.1667, 0.1667, 0.2192], ["N", 0.3333, 0.5, 0.2192], ["N", 0.5, 0.8333, 0.2192], ["N", 0.5, 0.3333, 0.2192], ["N", 0.6667, 0.6667, 0.2192], ["N", 0.8333, 1.0, 0.2192], ["N", 0.6667, 0.1667, 0.2192], ["N", 0.8333, 0.5, 0.2192], ["N", 0.0, 0.8333, 0.2192], ["N", 1.0, 0.3333, 0.2192], ["H", 0.3333, 1.0, 0.2394], ["H", 0.1667, 0.1667, 0.2394], ["H", 0.3333, 0.5, 0.2394], ["H", 0.5, 0.8333, 0.2394], ["H", 0.6667, 0.6667, 0.2394], ["H", 0.6667, 0.1667, 0.2394], ["H", 0.8333, 0.5, 0.2394], ["H", 0.0, 0.8333, 0.2394], ["H", 1.0, 0.3333, 0.2394], ["Ba", 0.3368, 0.4253, 0.8714], ["Ba", 0.2049, 0.1642, 0.7882], ["O", 0.9764, 0.3038, 0.6755], ["O", 0.1006, 0.9975, 0.718], ["O", 0.6352, 0.3083, 0.9602], ["O", 0.706, 0.3342, 0.6923], ["O", 0.0274, 0.2676, 0.7652], ["Ga", 0.9107, 0.8861, 0.7101], ["O", 0.3452, 0.6689, 0.962], ["O", 0.4815, 0.0088, 0.5933], ["Ga", 0.947, 0.746, 0.8836], ["Ga", 0.3416, 0.3398, 0.9507], ["O", 0.0456, 0.4284, 0.8378], ["O", 0.1387, 0.5353, 0.8933], ["O", 0.3224, 0.3725, 0.749], ["O", 0.3877, 0.2096, 0.6883], ["O", 0.0412, 0.0259, 0.8268], ["O", 0.1762, 0.3145, 0.9633], ["O", 0.6876, 0.3703, 0.5942], ["Ga", 0.6676, 0.8323, 0.8953], ["O", 0.5056, 0.2835, 0.6422], ["Ba", 0.5204, 0.8711, 0.6282], ["O", 0.6998, 0.9911, 0.9149], ["O", 0.5306, 0.6701, 0.7412], ["O", 0.1481, 0.9127, 0.7783], ["O", 0.5927, 0.4802, 0.8697], ["Ga", 0.2068, 0.56, 0.8197], ["O", 0.309, 0.1356, 0.5916], ["O", 0.4871, 0.9996, 0.8253], ["Ga", 0.7163, 0.7208, 0.665], ["Ba", 0.9979, 0.3346, 0.9279], ["O", 0.8749, 0.8041, 0.7443], ["O", 0.0096, 0.5128, 0.5929], ["O", 0.846, 0.003, 0.7017], ["O", 0.1134, 0.8911, 0.8706], ["O", 0.9997, 0.5238, 0.9615], ["Ba", 0.2802, 0.7606, 0.9164], ["O", 0.3923, 0.8738, 0.7656], ["O", 0.6545, 0.8311, 0.9649], ["O", 0.7412, 0.5648, 0.8122], ["Ga", 0.6802, 0.9995, 0.95], ["O", 0.284, 0.9738, 0.6418], ["O", 0.3405, 0.6635, 0.593], ["O", 0.1762, 0.8144, 0.5936], ["O", 0.8406, 0.4125, 0.6415], ["Ga", 0.9897, 0.6807, 0.9508], ["O", 0.6902, 0.8534, 0.5942], ["Ga", 0.5658, 0.3706, 0.6785], ["Ba", 0.3462, 0.7184, 0.7108], ["O", 0.2116, 0.6581, 0.6414], ["O", 0.5984, 0.7888, 0.6718], ["O", 0.004, 0.0029, 0.5941], ["Ga", 0.5962, 0.43, 0.6186], ["O", 0.5253, 0.6799, 0.9139], ["Ga", 0.2019, 0.4248, 0.7659], ["Ga", 0.5259, 0.8495, 0.8329], ["O", 0.8341, 0.1465, 0.9643], ["Ga", 0.8362, 0.8338, 0.6056], ["Ba", 0.9949, 0.6996, 0.646], ["Ba", 0.8887, 0.0948, 0.8514], ["O", 0.373, 0.3359, 0.9166], ["O", 0.8441, 0.681, 0.5954], ["Ba", 0.8247, 0.5558, 0.7263], ["O", 0.8494, 0.8501, 0.6414], ["O", 0.651, 0.8698, 0.8073], ["O", 0.1245, 0.6394, 0.7989], ["Ba", 0.3122, 0.4791, 0.6434], ["Ga", 0.8418, 0.3631, 0.6077], ["O", 0.5774, 0.4593, 0.7113], ["Ga", 0.0723, 0.8746, 0.7459], ["Ga", 0.4807, 0.1765, 0.8259], ["O", 0.8965, 0.5797, 0.8639], ["O", 0.819, 0.8058, 0.8898], ["Ga", 0.4463, 0.503, 0.7233], ["O", 0.8282, 0.6679, 0.9631], ["O", 0.194, 0.1858, 0.642], ["Ga", 0.2073, 0.7293, 0.767], ["Ba", 0.9246, 0.1257, 0.6385], ["O", 0.5624, 0.9699, 0.7131], ["Ga", 0.7088, 0.4801, 0.8446], ["Ba", 0.9941, 0.7701, 0.8169], ["Ga", 0.3193, 0.9872, 0.6065], ["O", 0.834, 0.2031, 0.5957], ["O", 0.3728, 0.6735, 0.8371], ["Ba", 0.4897, 0.1409, 0.7286], ["O", 0.1613, 0.3139, 0.5951], ["O", 0.4941, 0.5098, 0.9641], ["Ba", 0.7003, 0.9321, 0.7548], ["O", 0.3332, 0.4889, 0.6946], ["O", 0.8573, 0.2974, 0.8842], ["Ga", 0.4943, 0.024, 0.7871], ["O", 0.618, 0.8998, 0.866], ["O", 0.0099, 0.7173, 0.9155], ["O", 0.6987, 0.092, 0.6603], ["O", 0.6614, 0.2938, 0.837], ["Ga", 0.8066, 0.2882, 0.6698], ["O", 0.4413, 0.1632, 0.7904], ["O", 0.2652, 0.4512, 0.8012], ["Ga", 0.9896, 0.4665, 0.8702], ["Ba", 0.11, 0.248, 0.7107], ["Ga", 0.1735, 0.1645, 0.6057], ["Ba", 0.1668, 0.0419, 0.9182], ["Ga", 0.1828, 0.6513, 0.6062], ["O", 0.1145, 0.1609, 0.8793], ["Ba", 0.8704, 0.3404, 0.7933], ["O", 0.8531, 0.7315, 0.6883], ["O", 0.2138, 0.5777, 0.7509], ["Ga", 0.6765, 0.9696, 0.6878], ["Ga", 0.1594, 0.0636, 0.8549], ["Ga", 0.3297, 0.1455, 0.6551], ["Ga", 0.502, 0.6729, 0.9497], ["Ba", 0.5427, 0.6061, 0.7923], ["O", 0.664, 0.1353, 0.7712], ["O", 0.5211, 0.0057, 0.9639], ["O", 0.3405, 0.1747, 0.9644], ["O", 0.6361, 0.5388, 0.652], ["Ba", 0.6573, 0.5109, 0.9178], ["O", 0.4154, 0.0645, 0.9173], ["O", 0.3452, 0.1789, 0.8461], ["O", 0.4967, 0.4835, 0.5977], ["Ba", 0.6011, 0.1283, 0.8806], ["O", 0.1039, 0.7312, 0.7367], ["O", 0.1524, 0.8376, 0.9626], ["Ga", 0.4837, 0.1433, 0.9488]]}, "definitions": "The barrier for holes is the channel's valence edge less the insulator's, and that for electrons is the insulator's conduction edge less the channel's. By our own rule, the glass's valence edge passes over one filled level for every 20 anions, which in oxides usually puts it 0.2 to 0.7 eV under the highest, and with nitrogen can put it further. Its conduction edge passes over up to as many empty levels that are spread over fewer than ten atoms.", "run_times": ["r²SCAN and HSE06 on the channel's crystal (4 atoms): 11 s on 16 vCPUs (Intel Xeon).", "melt, quench and vibrations of the glass with PET-MAD, 6 runs (108 atoms): 1,372 to 1,955 s each on 4 vCPUs (AMD EPYC).", "r²SCAN relaxation of the glass in the DFT code, 6 runs (108 atoms): 368 to 705 s each on 16 vCPUs (Intel Xeon).", "levels of the glass in the DFT code, once with HSE06 and twice with dielectric-dependent PBE0, 6 runs (108 atoms): 578 to 1,204 s each on 16 vCPUs (Intel Xeon).", "melt and quench of the insulator on the channel with PET-MAD, 10 runs (292 atoms): 1,110 to 1,797 s each on 16 vCPUs (AMD EPYC, Intel Xeon).", "r²SCAN relaxation of the stack in the DFT code, 10 runs (382 atoms): 435 to 1,446 s each on 16 vCPUs (Intel Xeon)."]}